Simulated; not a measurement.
{"formula": "Na10EuSn12", "space_group": "I-43m", "property": "Bader charges", "method": {"name": "r²SCAN, with Bader's analysis of the density", "program": "our DFT code", "known_error": "In our tests on over 100 crystals, our DFT code's and VASP's mean charges of an element differed by 0.01 e in the median, and by about 0.3 e at most, in perchlorates, where our DFT code's match a calculation with all the electrons."}, "notes": ["A Bader charge is not an oxidation state: in a salt it's usually smaller, and in an alloy it also counts how the atoms share the space.", "Our own script averages the atoms' charges, and gives any maximum of the density on a bond between two like atoms of a non-metal or metalloid to those atoms.", "The values leave out spin–orbit coupling.", "The remaining notes are on the crystal's structure and ground state.", "r²SCAN puts Eu's filled 4f levels too high, which narrows the gap of a compound of divalent Eu or closes it, and its volume can be 5% too small.", "With spin–orbit coupling a gap in r²SCAN is usually too narrow, so it needn't be nearer the real one than the gap without.", "r²SCAN can choose the wrong magnetic order, or give one to a crystal that really has none."], "caution": "The crystal's structure or ground state is in some doubt; see the notes after the results.", "structure": {"cell": {"a": 11.233}, "sites": [["Na", "8c", 0.1942, 0.1942, 0.1942], ["Na", "12d", 0.25, 0.5, 0], ["Eu", "2a", 0, 0, 0], ["Sn", "24g", 0.0912, 0.0912, 0.7211]], "relaxed_in": "r²SCAN", "starting_structure": "a measured one from the Crystallography Open Database"}, "values": {"mean_charges_e": {"Na": 0.81, "Eu": 1.21, "Sn": -0.78}, "mean_basin_volumes_Å3": {"Na": 11.8, "Eu": 21.6, "Sn": 47.5}}, "ground_state": {"method": "r²SCAN", "program": "our DFT code", "energy_above_hull_meV_per_atom": 0, "magnetic_order": "antiferromagnetic"}, "notes_on_the_results": {"notes": ["The remaining notes are on the crystal's structure and ground state.", "The spins lie 9.7 Å or more apart and hardly couple, so they would be paramagnetic at all but the lowest temperatures.", "The ground state's band edges weren't searched for again with spin–orbit coupling, so its gap with that may be too wide.", "At its size, the gap in r²SCAN is typically 20 to 40% too narrow, by our tests, and can be under half the real one."]}, "run_times": {"this_property": ["Our DFT code, r²SCAN single point with Bader charges (46 atoms, 32 k-points, spin-polarised): 92 s on 16 vCPUs (AMD EPYC)."]}}